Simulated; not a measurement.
{"formula": "TiVGaN", "space_group": "P-3m1", "property": "optical response and colour of a metal", "method": {"name": "r²SCAN", "program": "dft", "known_error": "In our tests on 21 metals, its reflectance near 633 nm missed the measured one by 4 percentage points in the median, but by 19 to 28 in copper, TiN and AuAl₂, and in an earlier test by 38 in VN."}, "notes": ["The spectrum is that of independent particles, without local fields or spin–orbit coupling. The free electrons' damping isn't calculated, but taken as 0.1 eV. The transitions between bands are smeared by 0.1 eV, and their lifetimes, which would smooth peaks and dips, are left out.", "A reflectance is a flat surface's at normal incidence, and the colour is that of its mirror reflection in daylight. They and ε are means over polarisations. The film is free-standing and has that mean ε, and the sunlight is AM1.5G. The sphere is far smaller than the wavelength, and a value for a range is a mean over photon energy. The dip is the lowest clear local minimum from 390 to 750 nm, and its place is only rough.", "The lowest plasmon is taken as the first energy at which ε₁ rises through zero with an ε₂ under 2, or under 5 if that zero is sharp. The strongest peak of energy loss can lie far higher. Over 8 eV ε₁ often grazes zero, so the plasmon can be many eV wide, and another zero could have counted. Its energy hasn't been tested against measurement."], "values": {"unscreened_plasma_energy_of_free_electrons_eV": 3.47, "least_unscreened_plasma_energy_over_polarisations_eV": 1.9, "polarisation_of_plasmon_and_onset": "across c", "lowest_plasmon_eV": 16.17, "interband_onset_eV": null, "reflectance_percent": {"450 nm": 50, "550 nm": 52, "633 nm": 55, "650 nm": 54}, "permittivity_at_633_nm": {"ε1": 5.1, "ε2": 26}, "dip_in_reflectance": {"wavelength_nm": 470, "reflectance_percent": 48}, "interband_ε2": {"0.5 eV": 70, "0.75 eV": 47, "1 eV": 25, "1.25 eV": 25, "1.5 eV": 21, "2 eV": 25, "3 eV": 18, "5 eV": 15}, "colour_CIELAB": {"L*": 78, "a*": 2, "b*": 3, "C*": 4}, "sunlight_absorbed_by_an_opaque_piece_percent": 45, "daylight_through_a_10_nm_film_percent": 21, "width_of_hyperbolic_range_eV": 0.0, "absorption_of_a_small_sphere_in_water_um2_per_um3": {"400 to 700 nm": 13, "700 to 1350 nm": 5.5}, "mean_interband_ε2_from_800_to_2500_nm": 34}, "structure": {"cell": {"a": 2.95, "c": 12.946}, "sites": [["Ti", "2d", "1/3", "2/3", 0.0906], ["V", "2d", "1/3", "2/3", 0.4189], ["Ga", "2d", "1/3", "2/3", 0.7418], ["N", "1a", 0, 0, 0], ["N", "1b", 0, 0, 0.5]], "relaxed_in": "r²SCAN", "starting_structure": "a calculated one, made by putting other elements into a structure from the Materials Project or the Crystallography Open Database and relaxing it with the learned potential PET-OMat"}, "ground_state": {"method": "r²SCAN", "program": "dft", "energy_above_hull_meV_per_atom": 37, "magnetic_order": "none"}, "notes_on_the_results": {"notes": ["The free electrons' plasma energy is 3.47 eV (4.0 across c and 1.9 along c). The plasmon is given for light polarised across c, where the crystal conducts best. That polarisation's ε₁ first rises through zero at 1.32 eV, but with an ε₂ of 22 that is too damped to count as a plasmon. The lowest zero that is sharp, or has little loss, is the plasmon at 16.17 eV.", "Up to 8 eV, the mean ε₂ of the transitions between bands has local peaks of 25 at 2.0 eV and 16 at 5.1 eV. For light polarised across c, the ε₂ of the transitions between bands is already over 1 at 0.3 eV, the lowest energy that is looked at, so no onset is given. A clear window, in which it stays under 1 just above the plasmon, is looked for only where the plasmon lies under 5 eV.", "Between 0.5 and 5 eV, a small sphere of it in water absorbs with its most prominent peak at 3.54 eV, where its cross-section for each volume is 35 μm² per μm³ and ε is −2.0 + 9.7i for the polarisation that absorbs most. The sphere's plasmon needs ε₁ near −3.5 and a small ε₂.", "From 0.83 eV to 1.31 eV, ε₁ is negative for one polarisation and positive for another, and that is the widest of several such stretches. But to count as hyperbolic it has to be larger in size than ε₂ in both, and no such range is 0.05 eV wide. Within that stretch it comes nearest at 1.01 eV, where ε is −14 + 28i across c and 12 + 22i along c."]}, "run_times": {"this_property": ["r²SCAN single point with independent-particle optics (8 atoms, 900 k-points, 96 bands, k·p interpolation between the k-points): 58 s on 4 vCPUs (AMD EPYC)."]}}